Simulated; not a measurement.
{"formula": "MnAlGe", "space_group": "P4/nmm", "property": "vacancy", "of": {"defect": "Ge vacancy", "ends_as": "Al on Ge's site beside a vacancy of Al", "charge": 0}, "method": {"name": "r²SCAN supercell, relaxed in a fixed cell", "program": "dft", "known_error": "In 25 pure metals the vacancy's energy was 0.3 eV from the measured one on average and up to 1.1 eV off; no alloy or metallic compound was checked, and of magnetic compounds only two oxides, whose O vacancies were 0.3 and 0.9 eV too high."}, "notes": ["It is in a ferromagnetic supercell of 48 atoms that repeats every 9.8 Å.", "The remaining notes are on the crystal's structure and ground state.", "r²SCAN can give a metal moments that are too large, or that the real one lacks, and can choose the wrong order."], "caution": "Some of these results are doubtful; see the notes after them.", "structure": {"origin_choice": 2, "cell": {"a": 3.859, "c": 5.981}, "sites": [["Mn", "2a", 0.75, 0.25, 0], ["Al", "2c", 0.25, 0.25, 0.2997], ["Ge", "2c", 0.25, 0.25, 0.7182]], "relaxed_in": "r²SCAN", "starting_structure": "a measured one from the Crystallography Open Database"}, "values": {"formation_energy_with_its_atom_put_in_its_element_eV": 1.31, "the_same_with_no_atom_moved_eV": 2.3, "element_as": "Ge (space group Fd-3m)", "change_of_net_moment_muB": -1.5}, "ground_state": {"method": "r²SCAN", "program": "dft", "energy_above_hull_meV_per_atom": 20, "magnetic_order": "ferromagnetic"}, "notes_on_the_results": {"notes": ["Relaxing moves the nearest atoms: 5 Al by 0.01 to 2.41 Å inwards; 4 Mn by 0.03 Å outwards. One Al atom moves into the empty site and leaves its own, so the defect is an antisite beside a vacancy of Al. The distances that shorten by 0.4 Å or more, to under 3.6 Å, are 4 Al–Mn from 4.61 to 2.53 Å, 4 Al–Al from 3.63 to 2.73 Å and 1 Al–Al from 5.98 to 3.36 Å.", "A learned potential (PET-OMat) gave DFT its first guess, and found no other low minimum by pushing the atoms around this vacancy. The potential also relaxed nearby atoms of other elements into the empty site. Only its lowest result was a further starting structure for DFT, with one Al moved in from 2.5 Å away. That led to the lowest form. A form with the site still empty could persist behind a barrier, which wasn't calculated. Such a search can miss a still lower form. Also relaxed: the same site from its first guess, 0.81 eV higher (its largest move is Al's 0.20 Å).", "The crystal lies above a mixture that has elemental Ge, so Ge's chemical potential in it may be above the element's, which would raise the energy by as much."]}, "run_times": {"this_property": ["The learned potential PET-OMat, relaxations of a supercell with a vacancy (47 atoms, 1 defect position): 28 s on 16 vCPUs (AMD EPYC).", "r²SCAN relaxation in a fixed cell (47 atoms, 3×3×3 k-mesh, spin-polarised, 5 steps): 67 s on 16 vCPUs (AMD EPYC).", "r²SCAN relaxation in a fixed cell, 2 runs (3×3×3 k-mesh, spin-polarised, 5 steps): 6.7 min (47 atoms) and 6.8 min (48 atoms) on 4 vCPUs (Intel Xeon).", "r²SCAN single point, 3 runs (spin-polarised): from 8 s (6 atoms, 216 k-points) to 4.0 min (47 atoms, 3×3×3 k-mesh) on 4 vCPUs (Intel Xeon), summing to 4.5 min.", "r²SCAN single point, 3 runs (47 atoms, spin-polarised): from 38 s (3×3×3 k-mesh) to 4.4 min (192 k-points) on 16 vCPUs, summing to 7.7 min.", "Together these used 3.7 vCPU-hours.", "Its runs, timed or not, include those on the perfect crystal, but not any shared ones behind its element's energy.", "Besides those, the learned potential PET-OMat, relaxations with an atom of another element moved into the empty site: 4 min on 16 vCPUs (AMD EPYC), for 64 vacancies at once."]}}